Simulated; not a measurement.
{"formula": "MnH2CPO6", "space_group": "C2/m", "property": "lattice thermal conductivity", "of": {"temperature_K": 300}, "method": {"name": "the phonons' Boltzmann equation with three-phonon, four-phonon and isotope scattering but none by spins, and wave-like tunnelling between branches, on forces from r²SCAN+U", "program": "The DFT code, phono3py 4.13 and FourPhonon 1.3, with our own scripts for the force constants", "known_error": "In our tests near 300 K, some in PBEsol, crystals that were too anharmonic for this method or had imaginary modes came out at 0.3 to 4 times the measured value."}, "notes": ["The forces are those of the antiferromagnetic state that was calculated, at 0 K. Heat that the spins carry is left out, and so is their scattering of phonons. That scattering would lower the lattice's part, above all where the spins are disordered. In our test at 300 K, MnF₂, MnO and MnTe, and NiO and Fe₂O₃ with a U, came out at 0.7 to 1.4 times their measured conductivities, but Cr₂O₃ at 3.4 times.", "An element's sites are numbered in the order in which the structure lists them.", "Wavevectors q are in the reciprocal axes of the conventional cell. After ≡ comes the shortest equivalent one.", "The remaining notes are on the crystal's structure and ground state.", "In our tests on oxides of divalent Mn or Ni, the gap in r²SCAN with a U was mostly too narrow, by up to 1.8 eV.", "r²SCAN+U can choose the wrong magnetic order, or give one to a crystal that really has none."], "caution": "Some of these results are doubtful; see the notes after them.", "values": {"conductivity_W_per_m_K": null}, "structure": {"cell": {"a": 5.999, "b": 15.053, "c": 5.517, "beta": 111.87}, "sites": [["Mn", "4g", 0, 0.1922, 0], ["H", "8j", 0.2213, 0.4049, 0.3228], ["C", "4i", 0.103, 0, 0.9478], ["P", "4h", 0, 0.329, 0.5], ["O", "8j", 0.1114, 0.2758, 0.7503], ["O", "8j", 0.1787, 0.0744, 0.9106], ["O", "8j", 0.2084, 0.39, 0.4926]], "relaxed_in": "r²SCAN+U (U = 1.7 eV on Mn)", "starting_structure": "a measured one from the Crystallography Open Database"}, "ground_state": {"method": "r²SCAN+U", "program": "dft", "energy_above_hull_meV_per_atom": 25, "magnetic_order": "antiferromagnetic"}, "notes_on_the_results": {"notes": ["The conductivity isn't settled, since the calculation gives its phonons a mean width of 8.3% of their frequencies, which is too wide for the method, whose limit is 8%. That width may be the method's error, since the crystal has stiff bonds, with phonons up to 3274 cm⁻¹, and where such bonds swing, as in a molecular ion, this method can overstate four-phonon scattering. Without four-phonon scattering, whose calculated rates are unsure once they are so high, the mean width would be 2.4%. The fitted force constants give no imaginary phonon.", "The solution itself came to 1.68 W/(m K), as a mean over directions. That and the figures below may be far off, and count as no values. In our tests, crystals that were too anharmonic mostly came out at 0.4 to 0.9 times their measured conductivities, but CuI at 4 times. The force constants were fitted to the forces in 36 randomly displaced supercells, with Born charges found by perturbation theory with PBEsol+U, on the crystal as relaxed in that, with a U of 3.9 eV on Mn.", "By direction, the solution came to 1.66 W/(m K) along a, 1.41 along b and 2.13 along c, and its principal values are 1.41, 1.48 and 2.15. The lowest lies along b.", "The heat capacity is 2.22 MJ/(m³ K). In displacements as large as classical thermal motion's, the cubic forces are 14% of the harmonic ones. The strongest bonds set that figure, which says little of a loosely held atom. Over all the modes, most of which carry little heat, the phonons' widths are on average 8.3% of their frequencies, and would be 2.4% without four-phonon scattering. Four-phonon collisions make 43% of the scattering of those that carry the heat.", "Half of the heat is carried by phonons below 57 cm⁻¹, and nine tenths below 207, in a spectrum that reaches 3274 and whose widest gap runs from 1730 to 3108. Half is carried by free paths of over 7.5 nm, in modes that hold 1.0% of the heat capacity. Half is carried by phonons that are faster than 2.7 km/s, and half by those that live longer than 2.7 ps. These medians follow whichever modes still carry the heat, so more scattering can raise them.", "By frequency, in steps of 50 cm⁻¹ from zero, the shares of the heat are 39, 33, 11, 7, 5 and 1%, with 4% above 300. By branch, counted from the lowest at each wavevector, the first 6 carry 24, 28, 16, 3, 2 and 2%, and the other 60 together 25%.", "These are the 8 modes with the largest shares of the heat on this mesh of 294 wavevectors, each with its number of equivalent wavevectors, its frequency, speed and lifetime, and their joint share: branch 2 at q = (1/7, 0, 0), ×2, 33 cm⁻¹, 5.0 km/s, 11 ps, 5.7%; branch 3 at q = (0, 0, 1/7), ×2, 57 cm⁻¹, 5.7 km/s, 7.4 ps, 5.3%; branch 3 at q = (0, 1/3, 1/7), ×4, 64 cm⁻¹, 4.9 km/s, 3.9 ps, 3.3%; branch 1 at q = (0, 1/3, 1/7), ×4, 32 cm⁻¹, 3.1 km/s, 9.7 ps, 3.2%; branch 2 at q = (1/7, 0, −1/7), ×2, 29 cm⁻¹, 3.0 km/s, 16 ps, 3.0%; branch 3 at q = (1/7, 0, 0), ×2, 43 cm⁻¹, 5.3 km/s, 4.5 ps, 2.6%; branch 1 at q = (1/7, 0, 0), ×2, 18 cm⁻¹, 2.5 km/s, 17 ps, 2.2%; branch 2 at q = (1/7, 1/3, −1/7), ×4, 37 cm⁻¹, 3.0 km/s, 7.1 ps, 2.2%. The modes nearest Γ also stand for the longer waves that the mesh misses, so their shares, and those of the lowest frequencies, depend on the mesh. The four-phonon rates are sampled at random, so the lifetime and share of a mode that is scattered mostly that way can be far off.", "It would be 79% higher without four-phonon scattering, the same with one isotope of each element, and the same by relaxation times. Tunnelling between modes gives 35% of it, or 0.58 W/(m K), which is left out of the shares of the heat above. Our own correction for the longest sound waves, which phono3py's mesh samples poorly, gives 11% of the conductivity. In grains of 100 nm, whose walls scatter every phonon, it is 1.53 W/(m K), or 91% as much. That includes 0.58 W/(m K) of tunnelling, which was calculated again with the walls' scattering added to the modes' widths. Of the heat in those grains, tunnelling aside, half is carried below 62 cm⁻¹ and nine tenths below 222, and the lowest three branches carry 63%. With tunnelling, the conductivity within such a grain is 1.49 W/(m K) along a, 1.34 along b and 1.89 along c. Tunnelling isn't calculated again for the mean values without four-phonon scattering and with one isotope of each element, but is held at 0.58 W/(m K).", "By the fitted force constants, the lowest optical mode at Γ is 72 cm⁻¹, with 81% of its kinetic energy on O (72% on O3) and 14% on Mn; and the lowest mode of the waves that double the cell, at the zone-boundary point q = (1, 0, 0) ≡ (0, 1, 0), is 20 cm⁻¹, with 45% of its kinetic energy on O (18% on O1 and 16% on O3), 37% on Mn and 17% on P. Under 40 cm⁻¹ the fit can be off by tens of cm⁻¹, and can hide a weak instability. A mode can be low because its atoms are heavy, so these shares needn't show which atom is held most loosely.", "At 300 K its phonons are strongly damped. Heat then also shifts their frequencies, which is left out, and can change the value by a third or more. The widths and the four-phonon share may be too high, and the conductivity too low, since the crystal has stiff bonds, with phonons up to 3274 cm⁻¹, and where such bonds swing, as in a molecular ion, this method can overstate four-phonon scattering. Hydrogen's zero-point motion is large, and its effect on the force constants is left out. In our test, r²SCAN gave LiH 1.5 times its measured conductivity, and NaH 3 times a pressed pellet's.", "In its harmonic spectrum, by frozen waves, a mode at Γ or on the zone's boundary is too soft, beside the calculation's noise, to be sure of its frequency or that it's real."]}, "run_times": {"this_property": ["Drawing of randomly displaced supercells: 4 s on 4 vCPUs (AMD EPYC).", "r²SCAN+U single point, 40 runs (spin-polarised): from 18 s (132 atoms, 4 k-points) to 57 s (220 atoms, 4 k-points) on 16 vCPUs (AMD EPYC), summing to 23 min.", "PBEsol+U single point, 2 runs (44 atoms, spin-polarised): 7 s (24 k-points) and 22 s (90 k-points) on 16 vCPUs (AMD EPYC).", "PBEsol+U relaxation (44 atoms, 24 k-points, spin-polarised, 9 steps): 18 s on 16 vCPUs (AMD EPYC).", "PBEsol+U single point with band energies, 2 runs (44 atoms, 90 k-points, spin-polarised): 29 s (bands at 46 k-points) and 46 s (bands at 26 k-points) on 16 vCPUs.", "PBEsol+U DFPT permittivity and Born charges with their ground state (44 atoms, 24 k-points, further k-points of its own for the field's response, spin-polarised): 46 s on 16 vCPUs (AMD EPYC).", "phono3py and FourPhonon, phonon Boltzmann transport with three-phonon scattering and randomly sampled four-phonon processes, after a fit of force constants to given forces (22 atoms, 294 three-phonon q-points): 8.8 min on 16 vCPUs (Intel Xeon).", "Together these used 9.2 vCPU-hours."]}}